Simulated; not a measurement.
{"formula": "Ga2Ge2O7", "space_group": "P2_1/c", "property": "band gap", "method": {"name": "HSE06, without phonons or spin–orbit coupling, but for the values that name the coupling", "program": "dft"}, "caution": "The crystal's structure or ground state is in some doubt; see the notes after the results.", "structure": {"cell": {"a": 4.984, "b": 9.688, "c": 5.583, "beta": 103.08}, "sites": [["Ga", "4e", 0.3407, 0.1859, 0.6564], ["Ge", "4e", 0.1577, 0.6033, 0.323], ["O", "2a", 0, 0, 0], ["O", "4e", 0.1005, 0.2186, 0.3253], ["O", "4e", 0.3073, 0.5012, 0.1384], ["O", "4e", 0.42, 0.7096, 0.5006]], "relaxed_in": "r²SCAN", "starting_structure": "a calculated one from the Alexandria database"}, "values": {"band_gap_eV": 4.55, "gap_type": "direct", "valence_top_at": "Γ", "conduction_bottom_at": "Γ", "least_direct_gap_eV": 4.55, "band_gap_with_spin_orbit_eV": 4.55}, "ground_state": {"method": "r²SCAN", "program": "dft", "energy_above_hull_meV_per_atom": 56, "band_gap_eV": 3.36, "magnetic_order": "none"}, "notes_on_the_results": {"notes": ["Spin–orbit coupling doesn't change the gap in r²SCAN on this structure, and so is taken not to change HSE06's.", "The remaining notes are on the crystal's structure and ground state.", "Another structure of this formula, one built by analogy in space group C2/c, lies 20 meV per atom below the crystal."], "on_the_method": {"known_error": "In our tests on crystals other than halides to which it gave 4 to 6 eV, HSE06 missed 14 measured band gaps by 0.4 eV on average, nearly always too narrow, and 28 edges of absorption by as much, either way."}}, "run_times": {"this_property": ["HSE06 single point with band energies (22 atoms, 24 k-points, bands at 2 k-points): 27 s on 16 vCPUs (AMD EPYC).", "r²SCAN+SOC single point with band energies (22 atoms, 40 k-points, with a search for the band edges over many further k-points): 17 s on 16 vCPUs (AMD EPYC).", "Together these used 12 vCPU-minutes.", "Of these, the runs added for a study of the band edges with spin–orbit coupling (methods run: r²SCAN+SOC) used 4.5 vCPU-minutes.", "A calculation may also rest on runs that weren't added for it."]}}